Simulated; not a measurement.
{"material": "amorphous Si₂Sm₂O₇ on GaN", "family": "amorphous insulators on GaN and silicon carbide", "design": {"channel": "GaN", "host": "Si", "guest": "Sm", "share": 0.5, "nitrogen": 0}, "what": "one periodic stack of amorphous Si₂Sm₂O₇ and GaN(0001), with two interfaces", "formula": "Ga120Sm20H18N120O79Si20", "method": "Quenched from the melt with the learned potential PET-MAD, and partly relaxed in r²SCAN (our DFT code) with the channel's inner planes held. The barriers use this stack's line-up, HSE06 edges for the channel, and dielectric-dependent PBE0 edges for the vibrating glass. The channel is two mirrored halves, whose backs are capped with hydrogen and face each other across a gap.", "check_against_measurements": {"summary": "Barriers for holes were compared with 18 photoemission values from three groups, mostly of simple oxides on GaN. A change of insulator within one group's values was 0.63 eV off, against 1.03 eV for predicting no change, but among the metal oxides alone it was hardly better than predicting no change. Barriers for electrons failed the same check (1.6 eV off, no better than no change), and oxynitrides, the interface's own dipole and the other properties are unchecked.", "properties": {"barrier for holes": {"bar": "missed, with an error in a change of 0.63 eV, where 0.5 was allowed and predicting no change gives 1.03", "least_change_taken_as_resolved": "0.65 eV"}}, "failed": {"barrier for electrons": "an error in a change of 1.63 eV, against a bar of 0.50 and 1.60 for predicting no change"}}, "known_limit": "Against 12 measured cases on GaN and SiC, ten of this method's conduction edges were within about 0.8 eV, as often high as low. MgO's was about 3 eV too low, and that of an oxide of Al and Ti 1.5 eV too high. So a change in the barrier for electrons between insulators was no better than predicting none. Where our DFT code holds a lanthanide's 4f shell in the core, it uses pslibrary's PAW files with an added f projector. That projector was set by agreement with VASP, so a repeat in VASP isn't wholly independent.", "caveats": ["The learned potential treated Sm as Y. DFT has Sm with its 4f shell in the core, so the edges leave out any 4f levels.", "By our own rule, a cell is partly crystallised if its cations' strongest Bragg peak is over half a perfect crystal's. Glassy ones have 0.15 to 0.4 of it, and some lie between.", "The hybrid's gaps of these glasses can miss those of real films by about 2 eV either way. Silica's is 9.9 eV against a measured 8.9 (Afanas'ev and Stesmans, 2000), and MgO's barriers on GaN are 2.3 eV for holes and 0.1 for electrons, against a measured 1.2 and 2.8 (Supardan and colleagues, 2019)."], "against_photoemission": "This very pair wasn't compared. In the check's SiO₂ on GaN, the barrier for holes is within 0.1 eV of the median of 2 series of measurements (whose values span 1.2 eV). This design may miss by another amount.", "quench_ps": 13.8, "partly_crystallised": false, "strongest_bragg_peak_of_the_cations": 0.231, "barriers_ev": {"electrons": 3.176, "holes": 0.691}, "r2scan_gap_at_one_k_point_ev": 1.587, "largest_force_left_ev_angstrom": 0.159, "structure_from_learned_potential": {"lattice_angstrom": [[9.567, 5.524, 0.0], [-9.567, 5.524, 0.0], [0.0, 0.0, 46.028]], "sites_fractional": [["Ga", 0.0009, 0.5022, 0.6108], ["Ga", 0.172, 0.836, 0.6091], ["Ga", 0.0099, 0.0067, 0.6101], ["Ga", 0.1703, 0.3376, 0.6072], ["Ga", 0.3362, 0.6682, 0.6068], ["Ga", 0.3398, 0.1721, 0.6094], ["Ga", 0.5021, 0.5031, 0.6091], ["Ga", 0.672, 0.8371, 0.6133], ["Ga", 0.5066, 0.006, 0.6087], ["Ga", 0.6706, 0.3362, 0.6061], ["Ga", 0.8383, 0.6707, 0.6081], ["Ga", 0.8393, 0.1701, 0.6094], ["N", 0.1674, 0.6664, 0.5955], ["N", 0.3393, 0.0051, 0.5958], ["N", 0.174, 0.1728, 0.5949], ["N", 0.3378, 0.5026, 0.5939], ["N", 0.5043, 0.8378, 0.5961], ["N", 0.5037, 0.338, 0.5953], ["N", 0.6693, 0.6702, 0.5966], ["N", 0.8397, 0.0027, 0.5971], ["N", 0.6725, 0.1688, 0.5943], ["N", 0.8372, 0.5025, 0.5946], ["N", 0.0067, 0.8392, 0.5956], ["N", 0.0028, 0.3375, 0.5957], ["Ga", 0.1661, 0.6662, 0.5531], ["Ga", 0.3343, 0.0007, 0.5532], ["Ga", 0.1674, 0.1671, 0.5529], ["Ga", 0.334, 0.5, 0.5522], ["Ga", 0.5015, 0.8344, 0.5535], ["Ga", 0.4998, 0.3339, 0.5528], ["Ga", 0.6667, 0.6676, 0.5537], ["Ga", 0.8339, 0.9998, 0.5541], ["Ga", 0.6674, 0.1663, 0.5524], ["Ga", 0.8345, 0.5006, 0.5526], ["Ga", 0.0012, 0.8347, 0.5532], ["Ga", 0.9999, 0.3341, 0.5532], ["N", 0.0, 0.5, 0.5393], ["N", 0.1667, 0.8333, 0.5393], ["N", 0.0, 0.0, 0.5393], ["N", 0.1667, 0.3333, 0.5393], ["N", 0.3333, 0.6667, 0.5393], ["N", 0.3333, 0.1667, 0.5393], ["N", 0.5, 0.5, 0.5393], ["N", 0.6667, 0.8333, 0.5393], ["N", 0.5, 0.0, 0.5393], ["N", 0.6667, 0.3333, 0.5393], ["N", 0.8333, 0.6667, 0.5393], ["N", 0.8333, 0.1667, 0.5393], ["Ga", 0.0, 0.5, 0.4967], ["Ga", 0.1667, 0.8333, 0.4967], ["Ga", 0.0, 0.0, 0.4967], ["Ga", 0.1667, 0.3333, 0.4967], ["Ga", 0.3333, 0.6667, 0.4967], ["Ga", 0.3333, 0.1667, 0.4967], ["Ga", 0.5, 0.5, 0.4967], ["Ga", 0.6667, 0.8333, 0.4967], ["Ga", 0.5, 0.0, 0.4967], ["Ga", 0.6667, 0.3333, 0.4967], ["Ga", 0.8333, 0.6667, 0.4967], ["Ga", 0.8333, 0.1667, 0.4967], ["N", 0.1667, 0.6667, 0.4828], ["N", 0.3333, 1.0, 0.4828], ["N", 0.1667, 0.1667, 0.4828], ["N", 0.3333, 0.5, 0.4828], ["N", 0.5, 0.8333, 0.4828], ["N", 0.5, 0.3333, 0.4828], ["N", 0.6667, 0.6667, 0.4828], ["N", 0.8333, 1.0, 0.4828], ["N", 0.6667, 0.1667, 0.4828], ["N", 0.8333, 0.5, 0.4828], ["N", 0.0, 0.8333, 0.4828], ["N", 1.0, 0.3333, 0.4828], ["Ga", 0.1667, 0.6667, 0.4403], ["Ga", 0.3333, 1.0, 0.4403], ["Ga", 0.1667, 0.1667, 0.4403], ["Ga", 0.3333, 0.5, 0.4403], ["Ga", 0.5, 0.8333, 0.4403], ["Ga", 0.5, 0.3333, 0.4403], ["Ga", 0.6667, 0.6667, 0.4403], ["Ga", 0.8333, 1.0, 0.4403], ["Ga", 0.6667, 0.1667, 0.4403], ["Ga", 0.8333, 0.5, 0.4403], ["Ga", 0.0, 0.8333, 0.4403], ["Ga", 1.0, 0.3333, 0.4403], ["N", 0.0, 0.5, 0.4264], ["N", 0.1667, 0.8333, 0.4264], ["N", 0.0, 0.0, 0.4264], ["N", 0.1667, 0.3333, 0.4264], ["N", 0.3333, 0.6667, 0.4264], ["N", 0.3333, 0.1667, 0.4264], ["N", 0.5, 0.5, 0.4264], ["N", 0.6667, 0.8333, 0.4264], ["N", 0.5, 0.0, 0.4264], ["N", 0.6667, 0.3333, 0.4264], ["N", 0.8333, 0.6667, 0.4264], ["N", 0.8333, 0.1667, 0.4264], ["Ga", 0.0, 0.5, 0.3839], ["Ga", 0.1667, 0.8333, 0.3839], ["Ga", 0.0, 0.0, 0.3839], ["Ga", 0.1667, 0.3333, 0.3839], ["Ga", 0.3333, 0.6667, 0.3839], ["Ga", 0.3333, 0.1667, 0.3839], ["Ga", 0.5, 0.5, 0.3839], ["Ga", 0.6667, 0.8333, 0.3839], ["Ga", 0.5, 0.0, 0.3839], ["Ga", 0.6667, 0.3333, 0.3839], ["Ga", 0.8333, 0.6667, 0.3839], ["Ga", 0.8333, 0.1667, 0.3839], ["N", 0.1667, 0.6667, 0.37], ["N", 0.3333, 1.0, 0.37], ["N", 0.1667, 0.1667, 0.37], ["N", 0.3333, 0.5, 0.37], ["N", 0.5, 0.8333, 0.37], ["N", 0.5, 0.3333, 0.37], ["N", 0.6667, 0.6667, 0.37], ["N", 0.8333, 1.0, 0.37], ["N", 0.6667, 0.1667, 0.37], ["N", 0.8333, 0.5, 0.37], ["N", 0.0, 0.8333, 0.37], ["N", 1.0, 0.3333, 0.37], ["H", 0.3333, 1.0, 0.3478], ["H", 0.1667, 0.1667, 0.3478], ["H", 0.3333, 0.5, 0.3478], ["H", 0.5, 0.8333, 0.3478], ["H", 0.6667, 0.6667, 0.3478], ["H", 0.6667, 0.1667, 0.3478], ["H", 0.8333, 0.5, 0.3478], ["H", 0.0, 0.8333, 0.3478], ["H", 1.0, 0.3333, 0.3478], ["Ga", 0.9982, 0.4979, 0.9999], ["Ga", 0.1644, 0.8293, 0.9994], ["Ga", 0.0023, 0.9956, 0.9977], ["Ga", 0.1664, 0.3359, 0.998], ["Ga", 0.3377, 0.6693, 0.0009], ["Ga", 0.3272, 0.1619, 0.0047], ["Ga", 0.4954, 0.4937, 0.9996], ["Ga", 0.6666, 0.8342, 0.0021], ["Ga", 0.5023, 0.0017, 0.0021], ["Ga", 0.6606, 0.3311, 0.0021], ["Ga", 0.8359, 0.6652, 0.0005], ["Ga", 0.8407, 0.1669, 0.9991], ["N", 0.1672, 0.6641, 0.0133], ["N", 0.3308, 0.9942, 0.0144], ["N", 0.1609, 0.1673, 0.0138], ["N", 0.3329, 0.4992, 0.0132], ["N", 0.5018, 0.8348, 0.0161], ["N", 0.4963, 0.3312, 0.0159], ["N", 0.6651, 0.6627, 0.0123], ["N", 0.837, 0.9995, 0.0133], ["N", 0.6726, 0.169, 0.0135], ["N", 0.8301, 0.4965, 0.0142], ["N", 0.0005, 0.8308, 0.0147], ["N", 0.0017, 0.3353, 0.0139], ["Ga", 0.1667, 0.6665, 0.0561], ["Ga", 0.3325, 0.998, 0.057], ["Ga", 0.1643, 0.1669, 0.0563], ["Ga", 0.3328, 0.4993, 0.056], ["Ga", 0.5001, 0.8333, 0.0575], ["Ga", 0.5, 0.3338, 0.0576], ["Ga", 0.6665, 0.6657, 0.0561], ["Ga", 0.8348, 0.0006, 0.056], ["Ga", 0.6684, 0.1671, 0.0564], ["Ga", 0.8334, 0.4999, 0.0566], ["Ga", 0.0005, 0.8337, 0.0565], ["Ga", 0.0006, 0.3339, 0.0562], ["N", 0.0, 0.5, 0.0703], ["N", 0.1667, 0.8333, 0.0703], ["N", 0.0, 0.0, 0.0703], ["N", 0.1667, 0.3333, 0.0703], ["N", 0.3333, 0.6667, 0.0703], ["N", 0.3333, 0.1667, 0.0703], ["N", 0.5, 0.5, 0.0703], ["N", 0.6667, 0.8333, 0.0703], ["N", 0.5, 0.0, 0.0703], ["N", 0.6667, 0.3333, 0.0703], ["N", 0.8333, 0.6667, 0.0703], ["N", 0.8333, 0.1667, 0.0703], ["Ga", 0.0, 0.5, 0.1129], ["Ga", 0.1667, 0.8333, 0.1129], ["Ga", 0.0, 0.0, 0.1129], ["Ga", 0.1667, 0.3333, 0.1129], ["Ga", 0.3333, 0.6667, 0.1129], ["Ga", 0.3333, 0.1667, 0.1129], ["Ga", 0.5, 0.5, 0.1129], ["Ga", 0.6667, 0.8333, 0.1129], ["Ga", 0.5, 0.0, 0.1129], ["Ga", 0.6667, 0.3333, 0.1129], ["Ga", 0.8333, 0.6667, 0.1129], ["Ga", 0.8333, 0.1667, 0.1129], ["N", 0.1667, 0.6667, 0.1268], ["N", 0.3333, 1.0, 0.1268], ["N", 0.1667, 0.1667, 0.1268], ["N", 0.3333, 0.5, 0.1268], ["N", 0.5, 0.8333, 0.1268], ["N", 0.5, 0.3333, 0.1268], ["N", 0.6667, 0.6667, 0.1268], ["N", 0.8333, 1.0, 0.1268], ["N", 0.6667, 0.1667, 0.1268], ["N", 0.8333, 0.5, 0.1268], ["N", 0.0, 0.8333, 0.1268], ["N", 1.0, 0.3333, 0.1268], ["Ga", 0.1667, 0.6667, 0.1693], ["Ga", 0.3333, 1.0, 0.1693], ["Ga", 0.1667, 0.1667, 0.1693], ["Ga", 0.3333, 0.5, 0.1693], ["Ga", 0.5, 0.8333, 0.1693], ["Ga", 0.5, 0.3333, 0.1693], ["Ga", 0.6667, 0.6667, 0.1693], ["Ga", 0.8333, 1.0, 0.1693], ["Ga", 0.6667, 0.1667, 0.1693], ["Ga", 0.8333, 0.5, 0.1693], ["Ga", 0.0, 0.8333, 0.1693], ["Ga", 1.0, 0.3333, 0.1693], ["N", 0.0, 0.5, 0.1832], ["N", 0.1667, 0.8333, 0.1832], ["N", 0.0, 0.0, 0.1832], ["N", 0.1667, 0.3333, 0.1832], ["N", 0.3333, 0.6667, 0.1832], ["N", 0.3333, 0.1667, 0.1832], ["N", 0.5, 0.5, 0.1832], ["N", 0.6667, 0.8333, 0.1832], ["N", 0.5, 0.0, 0.1832], ["N", 0.6667, 0.3333, 0.1832], ["N", 0.8333, 0.6667, 0.1832], ["N", 0.8333, 0.1667, 0.1832], ["Ga", 0.0, 0.5, 0.2257], ["Ga", 0.1667, 0.8333, 0.2257], ["Ga", 0.0, 0.0, 0.2257], ["Ga", 0.1667, 0.3333, 0.2257], ["Ga", 0.3333, 0.6667, 0.2257], ["Ga", 0.3333, 0.1667, 0.2257], ["Ga", 0.5, 0.5, 0.2257], ["Ga", 0.6667, 0.8333, 0.2257], ["Ga", 0.5, 0.0, 0.2257], ["Ga", 0.6667, 0.3333, 0.2257], ["Ga", 0.8333, 0.6667, 0.2257], ["Ga", 0.8333, 0.1667, 0.2257], ["N", 0.1667, 0.6667, 0.2396], ["N", 0.3333, 1.0, 0.2396], ["N", 0.1667, 0.1667, 0.2396], ["N", 0.3333, 0.5, 0.2396], ["N", 0.5, 0.8333, 0.2396], ["N", 0.5, 0.3333, 0.2396], ["N", 0.6667, 0.6667, 0.2396], ["N", 0.8333, 1.0, 0.2396], ["N", 0.6667, 0.1667, 0.2396], ["N", 0.8333, 0.5, 0.2396], ["N", 0.0, 0.8333, 0.2396], ["N", 1.0, 0.3333, 0.2396], ["H", 0.3333, 1.0, 0.2618], ["H", 0.1667, 0.1667, 0.2618], ["H", 0.3333, 0.5, 0.2618], ["H", 0.5, 0.8333, 0.2618], ["H", 0.6667, 0.6667, 0.2618], ["H", 0.6667, 0.1667, 0.2618], ["H", 0.8333, 0.5, 0.2618], ["H", 0.0, 0.8333, 0.2618], ["H", 1.0, 0.3333, 0.2618], ["O", 0.6146, 0.3154, 0.9619], ["Si", 0.183, 0.8371, 0.6815], ["O", 0.7653, 0.9978, 0.7756], ["Si", 0.2805, 0.2633, 0.851], ["O", 0.8083, 0.9915, 0.9133], ["O", 0.058, 0.0432, 0.6485], ["O", 0.4248, 0.5736, 0.8755], ["O", 0.301, 0.2796, 0.8153], ["O", 0.0248, 0.7121, 0.6901], ["O", 0.9938, 0.9251, 0.8979], ["O", 0.15, 0.153, 0.7698], ["O", 0.3604, 0.7979, 0.8643], ["O", 0.4882, 0.9014, 0.7894], ["O", 0.3316, 0.1622, 0.965], ["Sm", 0.772, 0.3042, 0.9314], ["O", 0.1581, 0.3585, 0.9578], ["O", 0.2491, 0.6438, 0.9075], ["Sm", 0.0974, 0.0596, 0.7294], ["O", 0.4613, 0.4775, 0.6499], ["Si", 0.9283, 0.4644, 0.7455], ["O", 0.6554, 0.8437, 0.9615], ["O", 0.6402, 0.8076, 0.8142], ["O", 0.9834, 0.4964, 0.8671], ["O", 0.8609, 0.6672, 0.9602], ["O", 0.9762, 0.5123, 0.9598], ["Sm", 0.4918, 0.172, 0.8788], ["Si", 0.6479, 0.9486, 0.7997], ["O", 0.6884, 0.2113, 0.6938], ["O", 0.798, 0.3044, 0.747], ["Sm", 0.7588, 0.9813, 0.7315], ["O", 0.5504, 0.0348, 0.6497], ["O", 0.5756, 0.541, 0.7088], ["Si", 0.2474, 0.3006, 0.7843], ["O", 0.4659, 0.4435, 0.9597], ["O", 0.6424, 0.5675, 0.8152], ["O", 0.6009, 0.245, 0.7909], ["Sm", 0.4411, 0.5846, 0.7351], ["O", 0.7579, 0.448, 0.8985], ["O", 0.1657, 0.3903, 0.7857], ["Si", 0.9504, 0.0497, 0.8959], ["O", 0.2133, 0.1004, 0.8618], ["O", 0.5597, 0.2915, 0.7296], ["O", 0.882, 0.1976, 0.9594], ["O", 0.6919, 0.0833, 0.8219], ["O", 0.187, 0.9843, 0.6898], ["O", 0.6602, 0.8398, 0.6519], ["Sm", 0.0068, 0.9034, 0.8475], ["Si", 0.1852, 0.5447, 0.7841], ["Si", 0.4653, 0.2995, 0.95], ["O", 0.2968, 0.6407, 0.7593], ["O", 0.6536, 0.306, 0.646], ["Si", 0.3303, 0.4982, 0.6604], ["O", 0.2262, 0.6218, 0.8152], ["O", 0.8928, 0.88, 0.7295], ["O", 0.4563, 0.0778, 0.8347], ["O", 0.3893, 0.7043, 0.9623], ["O", 0.1397, 0.8012, 0.9589], ["O", 0.8522, 0.5616, 0.7511], ["Si", 0.1972, 0.1109, 0.6681], ["O", 0.9953, 0.667, 0.9122], ["Sm", 0.5493, 0.3695, 0.6839], ["O", 0.1907, 0.8824, 0.7549], ["Sm", 0.8469, 0.2413, 0.8669], ["Sm", 0.8052, 0.8112, 0.932], ["O", 0.3073, 0.8324, 0.6985], ["Sm", 0.4888, 0.8296, 0.6742], ["O", 0.3516, 0.6454, 0.6467], ["O", 0.6734, 0.1651, 0.897], ["O", 0.9329, 0.0793, 0.8625], ["O", 0.1822, 0.3725, 0.6472], ["O", 0.8757, 0.8086, 0.8031], ["O", 0.0315, 0.5289, 0.7749], ["Sm", 0.5929, 0.4198, 0.7752], ["Si", 0.9026, 0.5682, 0.8834], ["O", 0.5226, 0.994, 0.9627], ["Sm", 0.3772, 0.8676, 0.7451], ["Si", 0.0225, 0.2619, 0.9374], ["Sm", 0.2197, 0.5455, 0.8623], ["O", 0.6589, 0.6665, 0.7643], ["O", 0.1245, 0.8356, 0.8215], ["Si", 0.3473, 0.8088, 0.8992], ["O", 0.4269, 0.2495, 0.9172], ["O", 0.0761, 0.1701, 0.9177], ["Si", 0.5192, 0.8565, 0.9507], ["O", 0.8321, 0.1999, 0.6496], ["O", 0.5836, 0.054, 0.7366], ["Sm", 0.0207, 0.7517, 0.7814], ["O", 0.967, 0.3228, 0.9116], ["O", 0.7826, 0.4975, 0.6892], ["O", 0.3021, 0.5047, 0.6945], ["O", 0.5395, 0.8028, 0.7185], ["Sm", 0.7917, 0.6675, 0.7184], ["O", 0.3205, 0.9393, 0.9055], ["O", 0.8683, 0.6719, 0.864], ["Sm", 0.0513, 0.3294, 0.6906], ["Si", 0.9133, 0.5862, 0.6677], ["Sm", 0.4162, 0.5774, 0.9211], ["Si", 0.706, 0.7182, 0.7986], ["Sm", 0.3276, 0.8595, 0.8235], ["O", 0.9851, 0.5079, 0.6512], ["Si", 0.6524, 0.2155, 0.729], ["O", 0.6946, 0.291, 0.846], ["O", 0.9558, 0.1503, 0.7163], ["O", 0.344, 0.1778, 0.65], ["Sm", 0.1893, 0.0217, 0.9275], ["O", 0.0199, 0.4717, 0.7183], ["O", 0.389, 0.3981, 0.7647], ["Si", 0.685, 0.1868, 0.6594], ["O", 0.1905, 0.3372, 0.8594], ["O", 0.8587, 0.6663, 0.6468], ["O", 0.4964, 0.8375, 0.9159], ["O", 0.6313, 0.6386, 0.9119], ["Si", 0.9983, 0.6608, 0.9471], ["O", 0.2078, 0.2192, 0.6928], ["O", 0.4458, 0.3367, 0.8617], ["Si", 0.6107, 0.1788, 0.8208], ["O", 0.2116, 0.8357, 0.6474], ["O", 0.0106, 0.9698, 0.9592], ["Sm", 0.6093, 0.5528, 0.8668]]}, "structure_after_r2scan": {"lattice_angstrom": [[9.567, 5.524, 0.0], [-9.567, 5.524, 0.0], [0.0, 0.0, 46.028]], "sites_fractional": [["Ga", 0.9979, 0.4999, 0.6109], ["Ga", 0.1707, 0.8333, 0.6091], ["Ga", 0.009, 0.0059, 0.6107], ["Ga", 0.1689, 0.3366, 0.6072], ["Ga", 0.3354, 0.6682, 0.6076], ["Ga", 0.3371, 0.1677, 0.6079], ["Ga", 0.4999, 0.5018, 0.6096], ["Ga", 0.672, 0.8347, 0.6122], ["Ga", 0.5055, 0.0033, 0.6091], ["Ga", 0.6683, 0.3344, 0.6064], ["Ga", 0.8376, 0.6702, 0.6085], ["Ga", 0.8391, 0.1681, 0.6069], ["N", 0.1656, 0.6635, 0.5956], ["N", 0.3386, 0.0012, 0.5953], ["N", 0.1722, 0.1717, 0.5947], ["N", 0.3369, 0.5024, 0.5941], ["N", 0.5038, 0.8363, 0.596], ["N", 0.5019, 0.3368, 0.5953], ["N", 0.6679, 0.6666, 0.5963], ["N", 0.8397, 0.0007, 0.5963], ["N", 0.6702, 0.1672, 0.594], ["N", 0.835, 0.5012, 0.5948], ["N", 0.0064, 0.839, 0.5958], ["N", 0.0027, 0.3378, 0.595], ["Ga", 0.166, 0.6657, 0.5533], ["Ga", 0.3343, 0.9999, 0.5531], ["Ga", 0.1668, 0.1669, 0.5528], ["Ga", 0.3341, 0.5003, 0.5525], ["Ga", 0.5012, 0.8342, 0.5536], ["Ga", 0.4999, 0.3343, 0.5529], ["Ga", 0.6665, 0.6668, 0.5538], ["Ga", 0.8341, 0.9991, 0.5537], ["Ga", 0.6667, 0.1661, 0.5523], ["Ga", 0.8343, 0.5006, 0.5529], ["Ga", 0.0012, 0.8348, 0.5534], ["Ga", 0.0004, 0.3348, 0.5528], ["N", 0.0, 0.5, 0.5393], ["N", 0.1667, 0.8333, 0.5393], ["N", 0.0, 0.0, 0.5393], ["N", 0.1667, 0.3333, 0.5393], ["N", 0.3333, 0.6667, 0.5393], ["N", 0.3333, 0.1667, 0.5393], ["N", 0.5, 0.5, 0.5393], ["N", 0.6667, 0.8333, 0.5393], ["N", 0.5, 0.0, 0.5393], ["N", 0.6667, 0.3333, 0.5393], ["N", 0.8333, 0.6667, 0.5393], ["N", 0.8333, 0.1667, 0.5393], ["Ga", 0.0, 0.5, 0.4967], ["Ga", 0.1667, 0.8333, 0.4967], ["Ga", 0.0, 0.0, 0.4967], ["Ga", 0.1667, 0.3333, 0.4967], ["Ga", 0.3333, 0.6667, 0.4967], ["Ga", 0.3333, 0.1667, 0.4967], ["Ga", 0.5, 0.5, 0.4967], ["Ga", 0.6667, 0.8333, 0.4967], ["Ga", 0.5, 0.0, 0.4967], ["Ga", 0.6667, 0.3333, 0.4967], ["Ga", 0.8333, 0.6667, 0.4967], ["Ga", 0.8333, 0.1667, 0.4967], ["N", 0.1667, 0.6667, 0.4828], ["N", 0.3333, 1.0, 0.4828], ["N", 0.1667, 0.1667, 0.4828], ["N", 0.3333, 0.5, 0.4828], ["N", 0.5, 0.8333, 0.4828], ["N", 0.5, 0.3333, 0.4828], ["N", 0.6667, 0.6667, 0.4828], ["N", 0.8333, 1.0, 0.4828], ["N", 0.6667, 0.1667, 0.4828], ["N", 0.8333, 0.5, 0.4828], ["N", 0.0, 0.8333, 0.4828], ["N", 1.0, 0.3333, 0.4828], ["Ga", 0.1667, 0.6667, 0.4403], ["Ga", 0.3333, 1.0, 0.4403], ["Ga", 0.1667, 0.1667, 0.4403], ["Ga", 0.3333, 0.5, 0.4403], ["Ga", 0.5, 0.8333, 0.4403], ["Ga", 0.5, 0.3333, 0.4403], ["Ga", 0.6667, 0.6667, 0.4403], ["Ga", 0.8333, 1.0, 0.4403], ["Ga", 0.6667, 0.1667, 0.4403], ["Ga", 0.8333, 0.5, 0.4403], ["Ga", 0.0, 0.8333, 0.4403], ["Ga", 1.0, 0.3333, 0.4403], ["N", 0.0, 0.5, 0.4264], ["N", 0.1667, 0.8333, 0.4264], ["N", 0.0, 0.0, 0.4264], ["N", 0.1667, 0.3333, 0.4264], ["N", 0.3333, 0.6667, 0.4264], ["N", 0.3333, 0.1667, 0.4264], ["N", 0.5, 0.5, 0.4264], ["N", 0.6667, 0.8333, 0.4264], ["N", 0.5, 0.0, 0.4264], ["N", 0.6667, 0.3333, 0.4264], ["N", 0.8333, 0.6667, 0.4264], ["N", 0.8333, 0.1667, 0.4264], ["Ga", 0.0, 0.5, 0.3839], ["Ga", 0.1667, 0.8333, 0.3839], ["Ga", 0.0, 0.0, 0.3839], ["Ga", 0.1667, 0.3333, 0.3839], ["Ga", 0.3333, 0.6667, 0.3839], ["Ga", 0.3333, 0.1667, 0.3839], ["Ga", 0.5, 0.5, 0.3839], ["Ga", 0.6667, 0.8333, 0.3839], ["Ga", 0.5, 0.0, 0.3839], ["Ga", 0.6667, 0.3333, 0.3839], ["Ga", 0.8333, 0.6667, 0.3839], ["Ga", 0.8333, 0.1667, 0.3839], ["N", 0.1667, 0.6667, 0.37], ["N", 0.3333, 1.0, 0.37], ["N", 0.1667, 0.1667, 0.37], ["N", 0.3333, 0.5, 0.37], ["N", 0.5, 0.8333, 0.37], ["N", 0.5, 0.3333, 0.37], ["N", 0.6667, 0.6667, 0.37], ["N", 0.8333, 1.0, 0.37], ["N", 0.6667, 0.1667, 0.37], ["N", 0.8333, 0.5, 0.37], ["N", 0.0, 0.8333, 0.37], ["N", 1.0, 0.3333, 0.37], ["H", 0.3333, 1.0, 0.3478], ["H", 0.1667, 0.1667, 0.3478], ["H", 0.3333, 0.5, 0.3478], ["H", 0.5, 0.8333, 0.3478], ["H", 0.6667, 0.6667, 0.3478], ["H", 0.6667, 0.1667, 0.3478], ["H", 0.8333, 0.5, 0.3478], ["H", 0.0, 0.8333, 0.3478], ["H", 1.0, 0.3333, 0.3478], ["Ga", 0.9956, 0.4977, 0.0003], ["Ga", 0.1602, 0.8278, 0.999], ["Ga", 0.997, 0.9941, 0.9982], ["Ga", 0.1647, 0.3369, 0.9976], ["Ga", 0.3345, 0.6719, 0.0012], ["Ga", 0.3245, 0.1618, 0.0048], ["Ga", 0.4934, 0.4947, 0.0007], ["Ga", 0.6632, 0.8329, 0.0014], ["Ga", 0.5027, 0.0031, 0.0011], ["Ga", 0.6578, 0.3332, 0.002], ["Ga", 0.8335, 0.6651, 0.0018], ["Ga", 0.8394, 0.1672, 0.0003], ["N", 0.1641, 0.6646, 0.0138], ["N", 0.3298, 0.9937, 0.0137], ["N", 0.158, 0.1678, 0.0138], ["N", 0.3301, 0.5013, 0.0133], ["N", 0.5004, 0.8366, 0.0159], ["N", 0.4933, 0.331, 0.0165], ["N", 0.663, 0.6634, 0.0131], ["N", 0.8322, 0.9979, 0.0137], ["N", 0.6708, 0.1706, 0.0134], ["N", 0.8278, 0.4956, 0.0149], ["N", 0.9993, 0.8314, 0.0152], ["N", 0.0015, 0.336, 0.0141], ["Ga", 0.1662, 0.6667, 0.0561], ["Ga", 0.3325, 0.9976, 0.0565], ["Ga", 0.1637, 0.1671, 0.0561], ["Ga", 0.332, 0.4995, 0.056], ["Ga", 0.5001, 0.8337, 0.0572], ["Ga", 0.4998, 0.3338, 0.0578], ["Ga", 0.6662, 0.6661, 0.0562], ["Ga", 0.8339, 0.9999, 0.0561], ["Ga", 0.6679, 0.1673, 0.0562], ["Ga", 0.833, 0.4995, 0.0568], ["Ga", 0.0006, 0.8338, 0.0566], ["Ga", 0.0009, 0.3342, 0.0562], ["N", 0.0, 0.5, 0.0703], ["N", 0.1667, 0.8333, 0.0703], ["N", 0.0, 0.0, 0.0703], ["N", 0.1667, 0.3333, 0.0703], ["N", 0.3333, 0.6667, 0.0703], ["N", 0.3333, 0.1667, 0.0703], ["N", 0.5, 0.5, 0.0703], ["N", 0.6667, 0.8333, 0.0703], ["N", 0.5, 0.0, 0.0703], ["N", 0.6667, 0.3333, 0.0703], ["N", 0.8333, 0.6667, 0.0703], ["N", 0.8333, 0.1667, 0.0703], ["Ga", 0.0, 0.5, 0.1129], ["Ga", 0.1667, 0.8333, 0.1129], ["Ga", 0.0, 0.0, 0.1129], ["Ga", 0.1667, 0.3333, 0.1129], ["Ga", 0.3333, 0.6667, 0.1129], ["Ga", 0.3333, 0.1667, 0.1129], ["Ga", 0.5, 0.5, 0.1129], ["Ga", 0.6667, 0.8333, 0.1129], ["Ga", 0.5, 0.0, 0.1129], ["Ga", 0.6667, 0.3333, 0.1129], ["Ga", 0.8333, 0.6667, 0.1129], ["Ga", 0.8333, 0.1667, 0.1129], ["N", 0.1667, 0.6667, 0.1268], ["N", 0.3333, 1.0, 0.1268], ["N", 0.1667, 0.1667, 0.1268], ["N", 0.3333, 0.5, 0.1268], ["N", 0.5, 0.8333, 0.1268], ["N", 0.5, 0.3333, 0.1268], ["N", 0.6667, 0.6667, 0.1268], ["N", 0.8333, 1.0, 0.1268], ["N", 0.6667, 0.1667, 0.1268], ["N", 0.8333, 0.5, 0.1268], ["N", 0.0, 0.8333, 0.1268], ["N", 1.0, 0.3333, 0.1268], ["Ga", 0.1667, 0.6667, 0.1693], ["Ga", 0.3333, 1.0, 0.1693], ["Ga", 0.1667, 0.1667, 0.1693], ["Ga", 0.3333, 0.5, 0.1693], ["Ga", 0.5, 0.8333, 0.1693], ["Ga", 0.5, 0.3333, 0.1693], ["Ga", 0.6667, 0.6667, 0.1693], ["Ga", 0.8333, 1.0, 0.1693], ["Ga", 0.6667, 0.1667, 0.1693], ["Ga", 0.8333, 0.5, 0.1693], ["Ga", 0.0, 0.8333, 0.1693], ["Ga", 1.0, 0.3333, 0.1693], ["N", 0.0, 0.5, 0.1832], ["N", 0.1667, 0.8333, 0.1832], ["N", 0.0, 0.0, 0.1832], ["N", 0.1667, 0.3333, 0.1832], ["N", 0.3333, 0.6667, 0.1832], ["N", 0.3333, 0.1667, 0.1832], ["N", 0.5, 0.5, 0.1832], ["N", 0.6667, 0.8333, 0.1832], ["N", 0.5, 0.0, 0.1832], ["N", 0.6667, 0.3333, 0.1832], ["N", 0.8333, 0.6667, 0.1832], ["N", 0.8333, 0.1667, 0.1832], ["Ga", 0.0, 0.5, 0.2257], ["Ga", 0.1667, 0.8333, 0.2257], ["Ga", 0.0, 0.0, 0.2257], ["Ga", 0.1667, 0.3333, 0.2257], ["Ga", 0.3333, 0.6667, 0.2257], ["Ga", 0.3333, 0.1667, 0.2257], ["Ga", 0.5, 0.5, 0.2257], ["Ga", 0.6667, 0.8333, 0.2257], ["Ga", 0.5, 0.0, 0.2257], ["Ga", 0.6667, 0.3333, 0.2257], ["Ga", 0.8333, 0.6667, 0.2257], ["Ga", 0.8333, 0.1667, 0.2257], ["N", 0.1667, 0.6667, 0.2396], ["N", 0.3333, 1.0, 0.2396], ["N", 0.1667, 0.1667, 0.2396], ["N", 0.3333, 0.5, 0.2396], ["N", 0.5, 0.8333, 0.2396], ["N", 0.5, 0.3333, 0.2396], ["N", 0.6667, 0.6667, 0.2396], ["N", 0.8333, 1.0, 0.2396], ["N", 0.6667, 0.1667, 0.2396], ["N", 0.8333, 0.5, 0.2396], ["N", 0.0, 0.8333, 0.2396], ["N", 1.0, 0.3333, 0.2396], ["H", 0.3333, 1.0, 0.2618], ["H", 0.1667, 0.1667, 0.2618], ["H", 0.3333, 0.5, 0.2618], ["H", 0.5, 0.8333, 0.2618], ["H", 0.6667, 0.6667, 0.2618], ["H", 0.6667, 0.1667, 0.2618], ["H", 0.8333, 0.5, 0.2618], ["H", 0.0, 0.8333, 0.2618], ["H", 1.0, 0.3333, 0.2618], ["O", 0.6024, 0.3138, 0.9626], ["Si", 0.1784, 0.8237, 0.681], ["O", 0.7532, 0.0045, 0.7828], ["Si", 0.2363, 0.2551, 0.8494], ["O", 0.7851, 0.98, 0.9169], ["O", 0.0581, 0.0501, 0.6492], ["O", 0.3819, 0.5616, 0.8765], ["O", 0.2692, 0.2922, 0.8143], ["O", 0.0217, 0.6995, 0.69], ["O", 0.9699, 0.9213, 0.8977], ["O", 0.0787, 0.1446, 0.7738], ["O", 0.3377, 0.8025, 0.8637], ["O", 0.4717, 0.9049, 0.7888], ["O", 0.3235, 0.1625, 0.9654], ["Sm", 0.7313, 0.2501, 0.9324], ["O", 0.154, 0.3599, 0.9566], ["O", 0.2234, 0.6515, 0.9082], ["Sm", 0.1309, 0.077, 0.7329], ["O", 0.4543, 0.4754, 0.6505], ["Si", 0.8995, 0.4569, 0.7435], ["O", 0.6373, 0.8234, 0.9613], ["O", 0.6004, 0.794, 0.817], ["O", 0.9514, 0.4965, 0.8668], ["O", 0.8493, 0.6556, 0.9622], ["O", 0.9763, 0.5092, 0.9606], ["Sm", 0.4662, 0.1683, 0.8781], ["Si", 0.6214, 0.943, 0.8033], ["O", 0.7296, 0.2189, 0.6918], ["O", 0.7736, 0.2921, 0.7461], ["Sm", 0.7824, 0.9718, 0.7389], ["O", 0.5571, 0.0319, 0.6499], ["O", 0.5467, 0.4822, 0.7207], ["Si", 0.211, 0.2895, 0.7825], ["O", 0.4546, 0.4429, 0.9617], ["O", 0.5977, 0.5466, 0.8128], ["O", 0.5725, 0.2222, 0.787], ["Sm", 0.4048, 0.5633, 0.7383], ["O", 0.7319, 0.42, 0.901], ["O", 0.1894, 0.4254, 0.7751], ["Si", 0.9208, 0.0416, 0.8973], ["O", 0.1694, 0.0907, 0.8576], ["O", 0.5176, 0.2058, 0.7229], ["O", 0.8798, 0.1918, 0.9609], ["O", 0.6518, 0.0738, 0.8255], ["O", 0.177, 0.969, 0.6888], ["O", 0.6691, 0.8307, 0.6507], ["Sm", 0.9637, 0.8906, 0.8464], ["Si", 0.1671, 0.5589, 0.78], ["Si", 0.4555, 0.3023, 0.9506], ["O", 0.2757, 0.6725, 0.7568], ["O", 0.6492, 0.2984, 0.6461], ["Si", 0.3223, 0.4973, 0.6606], ["O", 0.1988, 0.6144, 0.8128], ["O", 0.9161, 0.8635, 0.7371], ["O", 0.4179, 0.0812, 0.8318], ["O", 0.3733, 0.7136, 0.9623], ["O", 0.1267, 0.7962, 0.9589], ["O", 0.8198, 0.55, 0.7478], ["Si", 0.199, 0.1004, 0.6676], ["O", 0.9636, 0.6583, 0.9135], ["Sm", 0.5096, 0.3357, 0.6842], ["O", 0.1925, 0.9268, 0.758], ["Sm", 0.8256, 0.2412, 0.8635], ["Sm", 0.7848, 0.7806, 0.9296], ["O", 0.3045, 0.8252, 0.6989], ["Sm", 0.5093, 0.8307, 0.6778], ["O", 0.3533, 0.6483, 0.6473], ["O", 0.6457, 0.1401, 0.8931], ["O", 0.8923, 0.0662, 0.8642], ["O", 0.1758, 0.3724, 0.6469], ["O", 0.8298, 0.7922, 0.8035], ["O", 0.0054, 0.5207, 0.7722], ["Sm", 0.5732, 0.4069, 0.7691], ["Si", 0.8647, 0.5527, 0.8858], ["O", 0.5387, 0.003, 0.9615], ["Sm", 0.3708, 0.9064, 0.7456], ["Si", 0.0117, 0.2621, 0.9374], ["Sm", 0.1825, 0.5434, 0.8616], ["O", 0.6185, 0.6703, 0.7653], ["O", 0.0782, 0.8179, 0.8186], ["Si", 0.3324, 0.8118, 0.8989], ["O", 0.4138, 0.2591, 0.9177], ["O", 0.0556, 0.165, 0.9173], ["Si", 0.5139, 0.8539, 0.9494], ["O", 0.8362, 0.1971, 0.6466], ["O", 0.6011, 0.0217, 0.7274], ["Sm", 0.9807, 0.762, 0.7748], ["O", 0.9479, 0.3179, 0.9124], ["O", 0.761, 0.4955, 0.6874], ["O", 0.2953, 0.5034, 0.6945], ["O", 0.5966, 0.7664, 0.7138], ["Sm", 0.752, 0.6741, 0.7118], ["O", 0.3117, 0.9455, 0.9058], ["O", 0.8224, 0.6567, 0.8687], ["Sm", 0.0123, 0.3152, 0.6871], ["Si", 0.9025, 0.58, 0.6682], ["Sm", 0.371, 0.5554, 0.9235], ["Si", 0.6616, 0.7033, 0.7995], ["Sm", 0.2899, 0.8564, 0.8215], ["O", 0.9681, 0.4955, 0.6511], ["Si", 0.6523, 0.186, 0.724], ["O", 0.6598, 0.293, 0.8432], ["O", 0.9648, 0.1385, 0.7146], ["O", 0.3399, 0.1572, 0.6479], ["Sm", 0.1695, 0.0192, 0.928], ["O", 0.9911, 0.4623, 0.7164], ["O", 0.3401, 0.3305, 0.7592], ["Si", 0.6912, 0.1853, 0.6577], ["O", 0.1401, 0.3239, 0.8576], ["O", 0.8636, 0.6733, 0.6471], ["O", 0.48, 0.8345, 0.915], ["O", 0.5894, 0.6158, 0.9125], ["Si", 0.9862, 0.6512, 0.948], ["O", 0.2478, 0.2216, 0.692], ["O", 0.3965, 0.3243, 0.862], ["Si", 0.5757, 0.1732, 0.8193], ["O", 0.2081, 0.8249, 0.6469], ["O", 0.9949, 0.9629, 0.96], ["Sm", 0.5656, 0.5427, 0.8652]]}, "definitions": "The barrier for holes is the channel's valence edge less the insulator's, and that for electrons is the insulator's conduction edge less the channel's. By our own rule, the glass's valence edge passes over one filled level for every 20 anions, which in oxides usually puts it 0.2 to 0.7 eV under the highest, and with nitrogen can put it further. Its conduction edge passes over up to as many empty levels that are spread over fewer than ten atoms.", "run_times": ["r²SCAN and HSE06 on the channel's crystal in our DFT code (4 atoms): 11 s on 16 vCPUs (Intel Xeon).", "melt, quench and vibrations of the glass with PET-MAD, 6 runs (110 atoms): 1,749 to 2,078 s each on 4 vCPUs (AMD EPYC).", "r²SCAN relaxation of the glass in our DFT code, 6 runs (110 atoms): 252 to 716 s each on 16 vCPUs (Intel Xeon).", "levels of the glass in our DFT code, once with HSE06 and twice with dielectric-dependent PBE0, 6 runs (110 atoms): 326 to 575 s each on 16 vCPUs (Intel Xeon).", "melt and quench of the insulator on the channel with PET-MAD, 10 runs (287 atoms): 1,503 to 2,145 s each on 16 vCPUs (AMD EPYC).", "r²SCAN relaxation of the stack in our DFT code, 10 runs (377 atoms): 416 to 1,631 s each on 16 vCPUs (Intel Xeon)."]}